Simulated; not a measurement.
{"formula": "Rb3CoF6", "space_group": "C2/m", "property": "electronic permittivity and Born charges", "method": {"name": "HSE06 perturbation theory, with the ions held, on the structure from r²SCAN+U (U = 2.3 eV on Co), in its magnetic order", "program": "dft", "known_error": "In our tests of HSE06 on 15 magnetic insulators, beside four in which it gave no value or didn't finish, the electronic permittivity was typically 6% from the measured one, and no crystal's mean error was much over 10%, except in two compounds of Eu, whose values were 20 and 51% too high."}, "notes": ["The indices and the reflectance, at normal incidence, hold well below the gap and above the vibrations, and the polarisability is by Clausius and Mossotti's relation. A single permittivity is a mean over directions, and the single index and the reflectance follow from the mean electronic permittivity. The principal indices are listed lowest first, and the birefringence is their spread.", "Tensors have x along a and y in the plane of a and b, and a Born tensor is that of the atom at its site's listed position, with a row for each direction of the field. An element's sites are numbered in the structure's order.", "The structure's stability wasn't tested in HSE06.", "The remaining notes are on the crystal's structure and ground state.", "In our tests on five chlorides and bromides, the gap in r²SCAN with a U was up to 1.5 eV too narrow. We have tested no fluoride, whose gap may be several eV too narrow.", "r²SCAN+U can choose the wrong magnetic order, or give one to a crystal that really has none.", "With a U, an order of the d orbitals can distort a crystal far more than it really does."], "structure": {"cell": {"a": 10.782, "b": 6.225, "c": 6.488, "beta": 123.04}, "sites": [["Rb", "2a", 0, 0, 0], ["Rb", "4i", 0.2416, 0, 0.7348], ["Co", "2d", 0, 0.5, 0.5], ["F", "4i", 0.2958, 0, 0.2163], ["F", "8j", 0.0475, 0.2803, 0.3483]], "relaxed_in": "r²SCAN+U (U = 2.3 eV on Co)", "starting_structure": "a calculated one from the Materials Cloud three-dimensional crystals database, as copied in the data set Massive Atomic Diversity"}, "values": {"electronic_permittivity": 2.14, "refractive_index": 1.46, "principal_refractive_indices": [1.457, 1.464, 1.465], "birefringence": 0.008, "reflectance_below_the_gap": 0.035, "electronic_polarisability_Å3_per_formula_unit": 12.0, "electronic_permittivity_tensor": [[2.14, 0, -0.01], [0, 2.15, 0], [-0.01, 0, 2.13]], "born_charges_e": [{"site": "Rb1", "mean": 1.31, "tensor": [[1.28, 0, -0.06], [0, 1.24, 0], [0.05, 0, 1.42]]}, {"site": "Rb2", "mean": 1.23, "tensor": [[1.21, 0, 0], [0, 1.25, 0], [-0.04, 0, 1.22]]}, {"site": "Co", "mean": 3.07, "tensor": [[3.11, 0, -0.07], [0, 3.15, 0], [-0.1, 0, 2.95]]}, {"site": "F1", "mean": -1.13, "tensor": [[-1.17, 0, -0.45], [0, -0.86, 0], [-0.43, 0, -1.38]]}, {"site": "F2", "mean": -1.14, "tensor": [[-1.12, 0.35, 0.26], [0.36, -1.29, -0.3], [0.25, -0.28, -1.02]]}]}, "ground_state": {"method": "r²SCAN+U", "program": "dft", "energy_above_hull_meV_per_atom": 0, "magnetic_order": "antiferromagnetic"}, "notes_on_the_results": {"notes": ["The remaining notes are on the crystal's structure and ground state.", "The crystal's relaxation began in space group Fm-3m with 10 atoms in the primitive cell, and didn't keep that symmetry."]}, "run_times": {"this_property": ["HSE06 single point (20 atoms, 15 k-points, spin-polarised): 3.9 min on 16 vCPUs (AMD EPYC).", "HSE06 DFPT permittivity and Born charges with their ground state (20 atoms, 15 k-points, further k-points of its own for the field's response, spin-polarised): 3.1 min on 32 vCPUs (AMD EPYC).", "Together these used 2.7 vCPU-hours."]}}